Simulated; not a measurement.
{"formula": "Ba2Sr3Zn7", "space_group": "P-62m", "property": "plasma frequency and Fermi velocity", "method": {"name": "r²SCAN", "program": "The DFT code and BoltzTraP2 26.3.1", "known_error": "In our tests on 28 metals, its plasma frequencies missed the measured ones by 13% in the median and were mostly too high, most of all in the magnets Fe and FeSn, at 1.7 and 2.6 times the measured."}, "notes": ["BoltzTraP2 interpolated the bands from 840 irreducible k-points. The sums over the Fermi surface are at 300 K, without spin–orbit coupling. The plasma frequency is Drude's, unscreened. All electrons are taken to have one mean free path λ, which isn't calculated. Correlations that make electrons heavier are left out.", "These are the figures of the magnetic order that is given, and can change much with that order."], "caution": "The crystal's structure or ground state is in some doubt; see the notes after the results.", "values": {"plasma_frequency_eV": 2.59, "rms_fermi_velocity_1e5_m_per_s": 3.43, "resistivity_times_mean_free_path_1e-16_ohm_m2": 30.0, "lowest_plasma_frequency_eV": 1.47, "highest_plasma_frequency_eV": 3.97, "resistivity_times_mean_free_path_along_best_axis_1e-16_ohm_m2": 15.0, "resistivity_times_mean_free_path_along_worst_axis_1e-16_ohm_m2": 59.8, "spin_polarisation_of_current_percent": -9}, "structure": {"cell": {"a": 9.767, "c": 4.43}, "sites": [["Ba", "2c", "1/3", "2/3", 0], ["Sr", "3g", 0.2521, 0, 0.5], ["Zn", "1a", 0, 0, 0], ["Zn", "3f", 0.7257, 0, 0], ["Zn", "3g", 0.6034, 0, 0.5]], "relaxed_in": "r²SCAN", "starting_structure": "a calculated one, made by putting other elements into a structure from the Materials Project or the Crystallography Open Database and relaxing it with the learned potential PET-OMat"}, "ground_state": {"method": "r²SCAN", "program": "dft", "energy_above_hull_meV_per_atom": 20, "magnetic_order": "ferromagnetic", "kind_of_order_is_decided_in_this_method": false}, "notes_on_the_results": {"notes": ["The plasma frequency is 1.47 eV in the ab plane and 3.97 along c, with a root mean square of 2.59.", "The resistivity times λ is 59.8 × 10⁻¹⁶ Ω m² in the ab plane and 15.0 along c, with a harmonic mean of 30.0.", "The mean plasma frequency is 1.74 eV for the majority spin and 1.91 eV for the minority spin, which add in squares. In these sums the two spins have 0.22 and 0.44 states per eV and atom, with root-mean-square velocities of 4.01 and 3.10 × 10⁵ m/s. With one relaxation time, the current's spin polarisation is 9%, in favour of the minority spin.", "The remaining notes are on the crystal's structure and ground state.", "The magnetic order is undecided, since no order with opposed spins was tried. DFT often gives a metal weak moments that the real one lacks, so this one's may not be real."]}, "run_times": {"this_property": ["r²SCAN single point with band energies, 9 runs (12 atoms, 275 k-points, spin-polarised): from 48 s (bands at 30 k-points) to 2.3 min (bands at 840 k-points) on 16 vCPUs (AMD EPYC), summing to 13 min.", "BoltzTraP2, band interpolation and Boltzmann transport, 5 runs (12 atoms): from 6 s (16 bands, 30 irreducible k-points) to 17 s (18 bands, 840 irreducible k-points) on 4 vCPUs (Intel Xeon), summing to 52 s.", "Together these used 3.5 vCPU-hours."]}}